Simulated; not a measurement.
{"formula": "Mg2Cu3Au4", "space_group": "C2/m", "property": "relaxed structure and formation energy", "method": {"name": "r²SCAN", "program": "our DFT code", "known_error": "On alloys and other crystals with few anions or none in our tests, it missed measured formation enthalpies by 0.05 eV per atom and volumes by 1.5% on average. Its competing phases and elements may have used any of our builds. Put on one zero, their energies agreed within 0.13 meV per atom in nine of ten, but about one magnetic run in fifty ended in another state."}, "notes": ["A learned potential took the relaxation's first steps, and DFT finished it. No distortion of lower symmetry was looked for, except any that an order of spins or orbitals brings, so the crystal may be unstable against one.", "The values with spin–orbit coupling rest on a further run, with no atom moved. All the others leave it out. In our tests on six compounds, our DFT code and VASP differed by 0.01 eV per atom on average in the coupling's effect on the formation energy.", "The hull is built from a list of measured and predicted phases of these elements, in the same method. Most of those were relaxed by a learned potential and then loosely by DFT, which in a few left the potential's cell as it was.", "In our tests the cohesive energies of 22 transition metals missed by 0.4 eV per atom on average, and a compound carries its elements' errors in proportion.", "The states at the Fermi level are averaged over about 0.1 eV.", "A label such as Cu1 counts that element's sites, in the structure's order.", "The formation energy is relative to hcp Mg, fcc Cu and fcc Au.", "Our list of phases has no other structure of this formula, so none was compared."], "structure": {"cell": {"a": 8.622, "b": 4.045, "c": 8.298, "beta": 107.05}, "sites": [["Mg", "4i", 0.3176, 0, 0.7702], ["Cu", "2a", 0, 0, 0], ["Cu", "4i", 0.3466, 0, 0.4497], ["Au", "4i", 0.0237, 0, 0.3384], ["Au", "4i", 0.3408, 0, 0.112]], "relaxed_in": "r²SCAN", "before_relaxation": {"source": "a calculated one from the Alexandria database", "space_group": "C2/m", "cell": {"a": 8.665, "b": 4.139, "c": 8.345, "beta": 106.62}, "sites": [["Mg", "4i", 0.3183, 0, 0.7706], ["Cu", "2a", 0, 0, 0], ["Cu", "4i", 0.3464, 0, 0.4496], ["Au", "4i", 0.0232, 0, 0.3377], ["Au", "4i", 0.3397, 0, 0.1127]]}}, "values": {"formation_energy_eV_per_atom": -0.28, "energy_above_hull_meV_per_atom": 39, "cohesive_energy_eV_per_atom": 3.48, "band_gap_eV": 0.0, "states_at_fermi_level_per_eV_per_atom": 0.25, "unenhanced_sommerfeld_coefficient_mJ_per_K2_per_mol_of_atoms": 0.58, "density_g_per_cm3": 12.33, "volume_Å3_per_atom": 15.37, "magnetic_order": "none", "formation_energy_with_spin_orbit_eV_per_atom": -0.293, "band_gap_with_spin_orbit_eV": 0.0, "states_at_fermi_level_with_spin_orbit_per_eV_per_atom": 0.25, "dimensions_of_bonding": 3, "is_polar": false, "nearest_neighbours_Å": {"Cu–Cu": 2.53, "Cu–Au": 2.66, "Mg–Au": 2.74}, "neighbours": {"Mg": "7 Au at 2.74 to 2.82 Å and 5 Cu (1 at 2.74, 2 at 2.81 and 2 at 2.91 Å) [cuboctahedron]", "Cu1": "8 Au (4 at 2.75, 2 at 2.76 and 2 at 2.81 Å) and 4 Mg at 2.91 Å [cuboctahedron]", "Cu2": "3 Cu (1 at 2.53 and 2 at 2.89 Å), 6 Au at 2.66 to 2.85 Å and 3 Mg (1 at 2.74 and 2 at 2.81 Å) [cuboctahedron]", "Au1": "6 Cu at 2.66 to 2.85 Å, 3 Mg (2 at 2.74 and 1 at 2.81 Å) and 3 Au (1 at 2.83 and 2 at 2.89 Å) [cuboctahedron]", "Au2": "4 Cu (2 at 2.75, 1 at 2.79 and 1 at 2.81 Å), 4 Mg (2 at 2.77, 1 at 2.78 and 1 at 2.82 Å) and 4 Au (2 at 2.88 and 2 at 2.89 Å) [cuboctahedron]"}, "lowest_mixture_of_other_formulas": [{"formula": "Mg2Au3", "space_group": "I4/mmm", "share_of_atoms": 0.37, "formation_energy_eV_per_atom": -0.533, "structure_is_from": "Alexandria"}, {"formula": "Cu", "share_of_atoms": 0.333}, {"formula": "MgAu3", "space_group": "Cmcm", "share_of_atoms": 0.296, "formation_energy_eV_per_atom": -0.408, "structure_is_from": "the Materials Project"}], "energy_above_that_mixture_meV_per_atom": 39}, "repeats": [{"of": "relaxation and ground state", "report": ["VASP relaxed Mg₂Cu₃Au₄ again in r²SCAN, from our DFT code's structure but with its own starting spins, with VASP's own PAW files and energies of the elements. Our DFT code's values are in brackets.", "It has space group C2/m, with a = 8.588 Å (8.622 Å), b = 4.058 Å (4.045 Å), c = 8.268 Å (8.298 Å), β = 106.70° (107.05°), and no atom shifted by more than 0.005 Å within the cell.", "Formation energy: −0.284 eV per atom (−0.280).", "Volume: 15.33 Å³ per atom (15.37).", "Gap: 0.00 eV (0.00)."], "run_times": {"this_calculation": ["The learned potential PET-OMat, finite-difference Hessian to precondition DFT's relaxation, 2 runs (9 atoms): 9 to 15 s each on 4 vCPUs (AMD EPYC)."]}}], "notes_on_the_results": {"notes": ["No lower state came from starting with parallel spins."]}, "run_times": {"relaxation_and_ground_state": ["The learned potential PET-MAD, first guess at the structure, which DFT may not use (9 atoms): 12 s on 4 vCPUs (AMD EPYC).", "Our DFT code, r²SCAN single point, 2 runs (9 atoms): 12 s (72 k-points, spin-polarised) and 13 s (240 k-points, light settings) on 4 vCPUs (AMD EPYC).", "Our DFT code, r²SCAN single point, 3 runs (9 atoms): from 9 s (240 k-points, spin-polarised, light settings) to 12 s (675 k-points) on 16 vCPUs (AMD EPYC), summing to 30 s.", "Our DFT code, r²SCAN relaxation, 2 runs (9 atoms, 5 steps): 16 s (288 k-points) and 20 s (675 k-points) on 16 vCPUs.", "Our DFT code, r²SCAN single point with band energies (9 atoms, 320 k-points, bands at 418 k-points): 23 s on 16 vCPUs (AMD EPYC).", "Our DFT code, r²SCAN single point with density of states (9 atoms, 144 k-points, 1,152-point k-mesh for the density of states): 11 s on 16 vCPUs (AMD EPYC).", "Our DFT code, r²SCAN+SOC single point with density of states (9 atoms, 144 k-points, 1,152-point k-mesh for the density of states): 55 s on 16 vCPUs (AMD EPYC).", "Together these used 44 vCPU-minutes."]}}